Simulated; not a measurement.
{"material": "LaNiSn2", "space_group": "Cmcm (63)", "method": "Plane-wave PAW DFT in our DFT code, on a perfect, fully ordered crystal, which may really be disordered, or stable only at another pressure or temperature. The main method, r²SCAN, relaxed it at 0 K within its space group, and searched its primitive cell for a lower electronic or magnetic state. Its Fermi surface is in r²SCAN, PBEsol, LAK (the meta-GGA of Lebeda, Aschebrock and Kümmel), HSE06 and r²SCAN with spin–orbit coupling, all from that structure and any moments, with no further search. Spin–orbit coupling is left out unless it's named. The interpolated bands were cut into sheets at a row of energies, for a thermal mean at 295 K, and Chambers's formula was summed over the electrons' semiclassical orbits on them, without magnetic breakdown. Except in any section on phonons, the scattering isn't calculated. Every state is assumed to have either the same mean free path λ or the same relaxation time, whose size then cancels from the weak-field Hall coefficient. In r²SCAN with spin–orbit coupling the sheets are the program's coarser ones, since the run with the usual ones failed. The Hall tensors for assumed scattering in r²SCAN with spin–orbit coupling, at 295 K, and any bands' parts of them, come instead from further runs, in which our own code summed the weak-field limit of Chambers's formula over the sheets' triangles, with no orbits. Those sheets were cut at the usual accuracy, though in r²SCAN with spin–orbit coupling without the program's optional refinement.", "definitions": "The Hall tensor R is that of E = (R B) × J, and is negative for electrons. Its mean is a third of its trace. The Hall density is 1/|eR|, from that mean, and counts the carriers only for a single round pocket. ρλ is the resistivity times an equal path, and its mean is that of the mean conductivity. The Hall mobility is the size of the mean R over the mean resistivity, so in an anisotropic metal it mixes directions. It's left out where the anisotropy is extreme, or puts it above the mobility for every choice of axes. The ballistic conductance is per area of the named plane. x lies along a, y in the plane of a and b, and z at right angles to both.", "tests": "Our tests, as shares of a Hall tensor's largest component (or of 0.5e-10 m³/C, if that is more), for assumed scattering: in the main method, finer meshes and sheets moved about 4,000 metals' tensors at 0 K by a median 0.3%, about one in 100 by over 10%, and the worst by 56%. Our own sum over the triangles stands in for the orbits where the usual sheets failed, where ρλ differs over tenfold between directions, or where the tensors at 0 and 295 K lie very far apart. In PBEsol, VASP with BoltzTraP2 repeated 131 cells of up to 8 atoms within a median 2.5% for equal paths and 5% for equal times, though a tenth were over about 20% off, and the worst 73%. The finer settings moved the mean transverse magnetoresistance at 100 T nm by a median 0.3% of itself and up to 20%, where it's over 0.001%. HSE06's k-mesh is twice as coarse as the others', and neither it nor the phonons' meshes were tested.", "lab_check": "Our Hall coefficients missed their lab check, which was fixed beforehand for equal paths. In 15 nonmagnetic compounds at room temperature, two of them silicides and none an aluminide, the main method's differed from the measured ones by a median 59%, with one sign wrong, and 5 of 14 elements' signs were wrong too. For equal times the compounds' differed by 57%, with no sign wrong. With the phonons' own scattering they differed by 39%, with no sign wrong, in the 14 that gave a value. Most of the measurements are of films or were read off figures, and three doubtful ones were left out. Other studies of three of our worst misses, which we looked for only afterwards, differ from those used by up to tenfold and lie nearer to ours, so these figures may overstate our errors up to twofold.", "series": ["Crystals in Cmcm with 2 La, 2+2 Sn and 2 X in the primitive cell: Hall coefficients", "Crystals in Cmcm with 2 La, 2 Ni and 2+2 X in the primitive cell: Hall coefficients"], "doubts": ["Some of these results are doubtful; see the notes after them."], "with_the_phonons'_scattering": "Its phonons weren't calculated, so its stability is unchecked too.", "Hall_coefficient_at_295_K_for_assumed_scattering_1e-10_m3_C": {"r²SCAN": {"equal_mean_free_paths": {"field along a": 6.96, "field along b": 2.6, "field along c": 0.321, "mean": 3.29}, "equal_relaxation_times": {"field along a": 8.08, "field along b": 0.83, "field along c": 1.94, "mean": 3.62}}, "PBEsol": {"equal_mean_free_paths": {"field along a": 6.81, "field along b": 1.73, "field along c": 0.293, "mean": 2.94}, "equal_relaxation_times": {"field along a": 8.2, "field along b": 0.441, "field along c": 2.25, "mean": 3.63}}, "LAK": {"equal_mean_free_paths": {"field along a": 7.01, "field along b": 2.15, "field along c": 0.213, "mean": 3.12}, "equal_relaxation_times": {"field along a": 7.68, "field along b": 0.666, "field along c": 2.18, "mean": 3.51}}, "HSE06": {"equal_mean_free_paths": {"field along a": 7.11, "field along b": 2.15, "field along c": 0.823, "mean": 3.36}, "equal_relaxation_times": {"field along a": 7.46, "field along b": 0.139, "field along c": 2.05, "mean": 3.22}}, "r²SCAN with spin–orbit coupling": {"equal_mean_free_paths": {"field along a": 6.97, "field along b": 2.28, "field along c": 0.369, "mean": 3.21}, "equal_relaxation_times": {"field along a": 8.03, "field along b": 0.637, "field along c": 2.09, "mean": 3.58}}}, "its_mean_for_equal_paths": {"sign": "All 5 methods with a value have it positive, though they share that assumption.", "range_across_methods_1e-10_m3_C": 0.42, "as_percent_of_their_mean_size": 13.0}, "from_that_mean": {"r²SCAN": {"sign": "as of holes", "Hall_density_1e22_per_cm3": 1.9, "Hall_density_per_atom": 0.447, "Hall_mobility_for_each_nm_of_path_cm2_V_s": 1.82}, "PBEsol": {"sign": "as of holes", "Hall_density_1e22_per_cm3": 2.12, "Hall_density_per_atom": 0.5, "Hall_mobility_for_each_nm_of_path_cm2_V_s": 1.63}, "LAK": {"sign": "as of holes", "Hall_density_1e22_per_cm3": 2.0, "Hall_density_per_atom": 0.471, "Hall_mobility_for_each_nm_of_path_cm2_V_s": 1.73}, "HSE06": {"sign": "as of holes", "Hall_density_1e22_per_cm3": 1.86, "Hall_density_per_atom": 0.438, "Hall_mobility_for_each_nm_of_path_cm2_V_s": 1.87}, "r²SCAN with spin–orbit coupling": {"sign": "as of holes", "Hall_density_1e22_per_cm3": 1.95, "Hall_density_per_atom": 0.458, "Hall_mobility_for_each_nm_of_path_cm2_V_s": 1.75}}, "by_band_in_r²SCAN_for_equal_paths": {"about": "The bands near the Fermi level, upwards in energy, but for those with next to no part. Two that a screw axis sticks together on a face of the zone count as one.", "bands": [{"percent_of_the_conductivity": 32.3, "part_of_the_mean_Hall_coefficient_1e-10_m3_C": 3.82}, {"percent_of_the_conductivity": 67.7, "part_of_the_mean_Hall_coefficient_1e-10_m3_C": -0.526}]}, "magnetoresistance": {"about": "The rise of the resistivity in a field, in % and to no finer than 0.001, for equal paths. It depends only on the field times the path. A mean is over fields and currents along x, y and z. These values have no lab check.", "transverse_mean": {"r²SCAN": {"100 T nm": 2.1, "1000 T nm": 47.0}, "PBEsol": {"100 T nm": 2.2, "1000 T nm": 47.0}, "LAK": {"100 T nm": 2.1, "1000 T nm": 46.0}, "HSE06": {"100 T nm": 2.1, "1000 T nm": 45.0}, "r²SCAN with spin–orbit coupling": {"100 T nm": 1.9, "1000 T nm": 47.0}}, "longitudinal_mean": {"r²SCAN": {"100 T nm": 0.94, "1000 T nm": 18.0}, "PBEsol": {"100 T nm": 0.96, "1000 T nm": 18.0}, "LAK": {"100 T nm": 0.97, "1000 T nm": 18.0}, "HSE06": {"100 T nm": 0.88, "1000 T nm": 17.0}, "r²SCAN with spin–orbit coupling": {"100 T nm": 0.8, "1000 T nm": 16.0}}, "in_r²SCAN_at_100_T_nm": {"field along x": {"current along x": 0.64, "current along y": 3.0, "current along z": 1.7}, "field along y": {"current along x": 1.6, "current along y": 1.4, "current along z": 2.1}, "field along z": {"current along x": 1.1, "current along y": 2.9, "current along z": 0.76}}}, "Fermi_surface": {"r²SCAN": {"rho_lambda_1e-16_ohm_m2": {"along a": 16.6, "along b": 24.2, "along c": 15.5, "mean": 18.1}, "mean_speed_1e5_m_s": 5.93, "ballistic_conductance_1e15_S_m2": {"(001)": 0.458, "(100)": 0.432, "(010)": 0.336, "(110)": 0.431, "(101)": 0.44, "(011)": 0.456, "(111)": 0.438}}, "PBEsol": {"rho_lambda_1e-16_ohm_m2": {"along a": 16.5, "along b": 23.8, "along c": 15.7, "mean": 18.1}, "mean_speed_1e5_m_s": 5.47, "ballistic_conductance_1e15_S_m2": {"(001)": 0.457, "(100)": 0.433, "(010)": 0.34, "(110)": 0.432, "(101)": 0.439, "(011)": 0.455, "(111)": 0.438}}, "LAK": {"rho_lambda_1e-16_ohm_m2": {"along a": 16.6, "along b": 23.8, "along c": 15.6, "mean": 18.0}, "mean_speed_1e5_m_s": 6.03, "ballistic_conductance_1e15_S_m2": {"(001)": 0.457, "(100)": 0.432, "(010)": 0.342, "(110)": 0.431, "(101)": 0.441, "(011)": 0.455, "(111)": 0.439}}, "HSE06": {"rho_lambda_1e-16_ohm_m2": {"along a": 16.8, "along b": 22.6, "along c": 15.7, "mean": 17.9}, "mean_speed_1e5_m_s": 7.32, "ballistic_conductance_1e15_S_m2": {"(001)": 0.456, "(100)": 0.429, "(010)": 0.354, "(110)": 0.43, "(101)": 0.438, "(011)": 0.455, "(111)": 0.437}}, "r²SCAN with spin–orbit coupling": {"rho_lambda_1e-16_ohm_m2": {"along a": 16.7, "along b": 24.6, "along c": 15.7, "mean": 18.3}, "mean_speed_1e5_m_s": 5.84, "ballistic_conductance_1e15_S_m2": {"(001)": 0.452, "(100)": 0.429, "(010)": 0.331, "(110)": 0.427, "(101)": 0.435, "(011)": 0.45, "(111)": 0.434}}}, "at_0_K": {"Hall_coefficient_1e-10_m3_C": {"r²SCAN": {"equal_mean_free_paths": {"field along a": 7.09, "field along b": 2.58, "field along c": 0.267, "mean": 3.31}, "equal_relaxation_times": {"field along a": 8.06, "field along b": 0.839, "field along c": 1.88, "mean": 3.59}}}, "largest_change_of_a_component_with_finer_meshes_and_sheets_in_r²SCAN": {"equal_mean_free_paths": {"1e-10_m3_C": 0.009, "percent_of_the_largest_component": 0.1}, "equal_relaxation_times": {"1e-10_m3_C": 0.017, "percent_of_the_largest_component": 0.2}}}, "copper_calculated_likewise": {"Hall_coefficient_at_295_K_1e-10_m3_C": {"with_the_phonons'_scattering": {"r²SCAN": -0.399, "PBEsol": -0.389, "RPBE": -0.477}, "equal_mean_free_paths": {"r²SCAN": -0.357, "PBEsol": -0.358, "LAK": -0.35, "HSE06": -0.375}, "equal_relaxation_times": {"r²SCAN": -0.452, "PBEsol": -0.453, "LAK": -0.444, "HSE06": -0.472}}, "transverse_magnetoresistance_at_100_T_nm_percent": {"r²SCAN": 0.027, "PBEsol": 0.027, "LAK": 0.027, "HSE06": 0.028}}, "structure_in_r²SCAN": {"conventional_cell": {"lengths_A": [4.5292, 18.2861, 4.5525], "angles_deg": [90.0, 90.0, 90.0]}, "primitive_vectors_A": [[2.2646, -9.143, 0.0], [2.2646, 9.143, 0.0], [0.0, 0.0, 4.5525]], "fractional_sites": [["La", 0.8902, 0.1098, 0.25], ["La", 0.1098, 0.8902, 0.75], ["Ni", 0.6827, 0.3173, 0.25], ["Ni", 0.3173, 0.6827, 0.75], ["Sn", 0.547, 0.453, 0.25], ["Sn", 0.453, 0.547, 0.75], ["Sn", 0.2505, 0.7495, 0.25], ["Sn", 0.7495, 0.2505, 0.75]]}, "notes_on_the_results": {"doubts": ["In HSE06 the program warned of a possible lower state, with a gap or unpaired spins, though true metals can get that warning too. None was searched for."]}, "run_times": ["r²SCAN relaxation of the crystal, with a search for lower electronic states, in our DFT code (8 atoms): 428 s on 32 vCPUs (Intel Xeon).", "r²SCAN Fermi sheets at 295 K, with their orbits in a magnetic field, in our DFT code (8 atoms): 413 s on 16 vCPUs (Intel Xeon).", "r²SCAN Fermi sheets at 0 K, with their orbits in a magnetic field, in our DFT code, 2 runs (8 atoms): 119 to 135 s each on 16 vCPUs (Intel Xeon).", "PBEsol Fermi sheets at 295 K, with their orbits in a magnetic field, in our DFT code (8 atoms): 155 s on 16 vCPUs (Intel Xeon).", "LAK Fermi sheets at 295 K, with their orbits in a magnetic field, in our DFT code (8 atoms): 166 s on 16 vCPUs (AMD EPYC).", "HSE06 Fermi sheets at 295 K, with their orbits in a magnetic field, in our DFT code (8 atoms): 633 s on 16 vCPUs (Intel Xeon).", "r²SCAN with spin–orbit coupling Fermi sheets at 295 K, with their orbits in a magnetic field, in our DFT code, in which at least one calculation stopped for want of memory: 221 s on 16 vCPUs (AMD EPYC).", "r²SCAN with spin–orbit coupling Fermi sheets at 295 K, with their orbits in a magnetic field, in our DFT code (8 atoms): 201 s on 16 vCPUs (Intel Xeon).", "r²SCAN with spin–orbit coupling Fermi sheets at 295 K, for the sum over their triangles, in our DFT code (8 atoms): 619 s on 16 vCPUs (Intel Xeon)."]}